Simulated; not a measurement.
{"formula": "Pd2PbBi", "space_group": "Cm", "property": "surface energy and work function", "of": {"face": "(1 1 0)", "terminations": ["Pd, with Bi at 0.51 Å beneath it as cut", "Pd, with Pb at 0.08 Å beneath it as cut"]}, "method": {"name": "r²SCAN on a slab", "program": "dft", "known_error": "In our r²SCAN tests, work functions were 0.2 eV too low on average and up to 0.7 (37 faces of 16 crystals), and five elements' mean surface energies within 21% of measurement; compounds' are untested."}, "notes": ["The surface stress is rough: in our test on one face of a metal, it went from 0.8 to 1.9 N/m with the mesh and the thickness.", "The cut breaks 9.6 Pd–Bi (2.87 to 3.04 Å), 9.6 Pd–Pb (2.87 to 2.92 Å) and 6.4 Pd–Pd (2.89 to 2.99 Å) bonds per nm², besides 3.2 Pb–Pb (3.52 Å) contacts, for the two new faces together.", "The slab's two sides differ, so its energy and stress are their means, and any pair of numbers is in the order of the terminations.", "The slab is bare and stoichiometric. A learned potential (PET-OMat) chose its cut and starting positions, from which r²SCAN relaxed it, with its middle held. A reconstruction may have been missed, and no other thickness was tried.", "The values leave out spin–orbit coupling."], "caution": "The crystal's structure or ground state is in some doubt; see the notes after the results.", "values": {"mean_surface_energy_J_per_m2": 0.66, "work_function_eV": [4.28, 4.12], "mean_tensile_surface_stress_averaged_over_directions_N_per_m": 1.4, "outer_atoms_move_out_from_slab_middle_A": [{"Pd": -0.56}, {"Pd": -0.4}]}, "structure": {"cell": {"a": 7.271, "b": 8.727, "c": 5.625, "beta": 108.38}, "sites": [["Pd", "2a", 0, 0, 0], ["Pd", "2a", 0.4081, 0, 0.9884], ["Pd", "4b", 0.0466, 0.2566, 0.3382], ["Pb", "2a", 0.3189, 0, 0.4573], ["Pb", "2a", 0.8335, 0, 0.455], ["Bi", "4b", 0.1814, 0.2751, 0.8926]], "relaxed_in": "r²SCAN", "starting_structure": "a calculated one from the Materials Project", "slab": {"atoms": 24, "thickness_A": 16.2, "surface_cell": {"a": 5.62, "b": 5.68, "gamma": 78.4}}}, "ground_state": {"method": "r²SCAN", "program": "dft", "energy_above_hull_meV_per_atom": 15, "magnetic_order": "none"}, "notes_on_the_results": {"notes": ["Relaxing forms new Pd–Pd bonds of 3.14 Å in place of severed ones.", "Another cut of this face gives 0.61 J/m², as the mean of its two sides.", "The remaining notes are on the crystal's structure and ground state.", "The crystal lies 15 meV per atom above another structure of this formula, one built by analogy with a form of Pd₂SnBi, in space group Pmmn."]}, "run_times": {"this_property": ["The learned potential PET-OMat, first guess at the structure, which DFT may not use (8 atoms): 9 s on 4 vCPUs (AMD EPYC).", "The learned potential PET-OMat, screening and relaxations of candidate slabs, 3 runs (at most 112 atoms): from 64 s (1 face) to 4.3 min (13 faces) on 16 vCPUs (AMD EPYC), summing to 6.5 min.", "r²SCAN relaxation in a fixed cell (24 atoms, 49 k-points, cell with vacuum, 4 steps): 2.8 min on 4 vCPUs (Intel Xeon 6975P-C).", "r²SCAN relaxation in a fixed cell, 4 runs (24 atoms, cell with vacuum, 5 steps): from 55 s to 81 s (both of those: 49 k-points) on 16 vCPUs (AMD EPYC), summing to 4.6 min.", "r²SCAN single point, 4 runs (24 atoms, cell with vacuum): from 52 s to 1.7 min (both of those: 100 k-points) on 16 vCPUs (AMD EPYC), summing to 5.1 min.", "r²SCAN single point, 3 runs (8 atoms): from 1.9 min (1,300 k-points) to 4.1 min (1,200 k-points) on 4 vCPUs (Intel Xeon 6975P-C), summing to 9.4 min.", "r²SCAN single point (24 atoms, 100 k-points, cell with vacuum): 6 s on one H100 GPU.", "Together these used 5.2 vCPU-hours and 6 s of an H100.", "These runs were for 5 cuts of its faces together."]}}